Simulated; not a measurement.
{"formula": "Y2SeS2", "space_group": "Immm", "property": "Seebeck coefficient against doping and temperature", "of": {"carriers": "electrons"}, "method": {"name": "Boltzmann equation at a constant relaxation time, on HSE06's bands with spin–orbit coupling, as our own script fitted them to its levels and r²SCAN's", "program": "The DFT code and BoltzTraP2 26.3.1", "known_error": "In our only tests with gaps over 1 eV in r²SCAN, on three oxides and TiCoSb, whose gaps reach 2.2 eV, it fell short of all 14 measured coefficients, typically by a third."}, "notes": ["BoltzTraP2 interpolated the bands from 298 k-points that symmetry leaves distinct, and misses further points near the edges by about 1 meV.", "Each mass is that of one parabolic band with as many electrons and the same conductivity or Seebeck coefficient.", "The values without an axis are for grains of all orientations side by side.", "While one sign of carrier conducts, the coefficient depends on how the relaxation time changes with energy, and not on its length. The second set of values has scattering in proportion to the density of states, which in doped crystals missed measurements by more, nearly always falling short, and sometimes had the wrong sign.", "Doping only moves the Fermi level in the static crystal's bands, which is crude at 10²¹ per cm³. Phonon drag and polarons are left out, and whether the crystal can be so doped or so heated isn't calculated.", "The remaining notes are on the crystal's structure and ground state.", "The gap in r²SCAN+rVV10 is typically 20 to 30% too narrow, by our tests."], "values": {"net_doping_per_cm3": [1e+18, 1e+19, 1e+20, 1e+21], "seebeck_coefficient_microvolt_per_K": {"300 K": [-422, -230, -82, -39], "600 K": [-521, -326, -153, -74], "900 K": [-592, -396, -214, -105]}, "seebeck_coefficient_with_scattering_by_density_of_states_microvolt_per_K": {"300 K": [-367, -181, -45, 13], "600 K": [-457, -262, -90, 4], "900 K": [-511, -314, -130, -14]}, "seebeck_coefficient_by_axis_microvolt_per_K": {"a": {"300 K": [-424, -232, -85, -38], "600 K": [-526, -331, -158, -70], "900 K": [-597, -400, -218, -96]}, "b": {"300 K": [-412, -220, -66, -73], "600 K": [-498, -302, -126, -141], "900 K": [-578, -382, -210, -185]}, "c": {"300 K": [-421, -229, -81, -33], "600 K": [-518, -322, -148, -69], "900 K": [-585, -388, -206, -100]}}, "conductivity_over_relaxation_time_1e18_per_ohm_m_s": {"300 K": [0.062, 0.61, 5.8, 42], "600 K": [0.058, 0.58, 5.5, 41], "900 K": [0.053, 0.53, 5.1, 39]}, "conductivity_over_relaxation_time_by_axis_1e18_per_ohm_m_s": {"a": {"300 K": [0.12, 1.2, 11, 92], "600 K": [0.11, 1.1, 11, 87], "900 K": [0.11, 1.1, 10, 81]}, "b": {"300 K": [0.019, 0.18, 1.5, 6.4], "600 K": [0.016, 0.15, 1.3, 8.1], "900 K": [0.013, 0.13, 1.1, 9.9]}, "c": {"300 K": [0.049, 0.48, 4.5, 27], "600 K": [0.045, 0.45, 4.2, 27], "900 K": [0.041, 0.4, 3.8, 26]}}, "fermi_level_above_the_conduction_band_bottom_eV": {"300 K": [-0.06, 0.01, 0.13, 0.42], "600 K": [-0.18, -0.06, 0.1, 0.4], "900 K": [-0.33, -0.15, 0.06, 0.38]}, "conductivity_mass_in_electron_masses": {"300 K": [0.46, 0.46, 0.49, 0.67], "600 K": [0.48, 0.49, 0.51, 0.69], "900 K": [0.53, 0.53, 0.55, 0.72]}, "seebeck_mass_in_electron_masses": {"300 K": [0.57, 0.58, 0.62, 1.3], "600 K": [0.62, 0.63, 0.68, 1.3], "900 K": [0.72, 0.72, 0.78, 1.3]}, "highest_power_factor_over_relaxation_time_1e10_W_per_m_K2_s": {"300 K": 6.3, "600 K": 22, "900 K": 43}, "doping_at_that_power_factor_per_cm3": {"300 K": 1e+21, "600 K": 1e+21, "900 K": 1e+21}, "seebeck_coefficient_at_that_power_factor_microvolt_per_K": {"300 K": -39, "600 K": -74, "900 K": -105}, "with_a_coefficient_of_at_least_100_microvolt_per_K": {"highest_power_factor_over_relaxation_time_1e10_W_per_m_K2_s": {"300 K": 4.1, "600 K": 15}, "doping_at_that_power_factor_per_cm3": {"300 K": 4e+19, "600 K": 3e+20}, "seebeck_coefficient_at_that_power_factor_microvolt_per_K": {"300 K": -126, "600 K": -101}}, "gap_of_these_bands_eV": 2.67}, "structure": {"cell": {"a": 4.02, "b": 5.37, "c": 12.638}, "sites": [["Y", "4i", 0, 0, 0.1608], ["Se", "2b", 0, 0.5, 0.5], ["S", "4j", 0.5, 0, 0.306]], "relaxed_in": "r²SCAN+rVV10", "starting_structure": "a calculated one, made by putting other elements into a structure from the Materials Project or the Crystallography Open Database and relaxing it with the learned potential PET-OMat"}, "ground_state": {"method": "r²SCAN+rVV10", "program": "dft", "energy_above_hull_meV_per_atom": 14, "magnetic_order": "none"}, "notes_on_the_results": {"notes": ["The bands are r²SCAN's, corrected by a fit to HSE06's own levels at 63 k-points. Near the edges the fit misses a point that is left out of it by about 2 meV, on average.", "The bands have a gap of 2.67 eV, against a gap of 2.18 eV in r²SCAN with spin–orbit coupling.", "Within 0.3 eV of their bottom, the conduction bands have minima at the zone-boundary point k = (0, 0, 1) (one valley). Here k is in the reciprocal axes of the conventional cell. Valleys with a barrier of under 15 meV between them count as one.", "The highest power factor is sought among the dopings of 10¹⁷ to 10²¹ per cm³ that give the coefficient the carriers' own sign, and leave the Fermi level within 0.5 eV of the gap. At 300, 600 and 900 K it is still rising at one of those limits. At 300 and 600 K its coefficient is under 100 μV/K in size, so the carriers' own conduction of heat would leave a poor thermoelectric."]}, "run_times": {"this_property": ["r²SCAN single point, 2 runs (5 atoms): 4 s (72 k-points) and 8 s (320 k-points) on 4 vCPUs (AMD EPYC).", "r²SCAN single point with band energies, 3 runs (5 atoms, 72 k-points): from 6 s (bands at 25 k-points) to 8 s (bands at 96 k-points) on 4 vCPUs (AMD EPYC), summing to 20 s.", "r²SCAN+SOC single point with band energies, 3 runs (5 atoms, 72 k-points): from 6 s (bands at 130 k-points) to 11 s (bands at 132 k-points) on 16 vCPUs (AMD EPYC), summing to 26 s.", "r²SCAN+SOC single point with band energies, 3 runs (5 atoms, 72 k-points): from 9 s (bands at 15 k-points) to 10 s (bands at 5 k-points) on 4 vCPUs (AMD EPYC), summing to 28 s.", "Gaussian-process model of a hybrid's correction to the bands, 3 runs: 1 s each on 4 vCPUs (Intel Xeon), summing to 3 s.", "HSE06+SOC single point with band energies, 2 runs (5 atoms, 48 k-points, light settings): 32 s (bands at 28 k-points) and 44 s (bands at 20 k-points) on 16 vCPUs (AMD EPYC).", "BoltzTraP2, band interpolation and Boltzmann transport (5 atoms, 7 bands, 298 irreducible k-points): 5 s on 4 vCPUs (AMD EPYC).", "BoltzTraP2, band interpolation and search for valleys (5 atoms, 7 bands, 298 irreducible k-points): 3 s on 4 vCPUs (AMD EPYC).", "Together these used 32 vCPU-minutes."]}}